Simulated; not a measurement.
{"formula": "GaPO4", "space_group": "I-4", "property": "effective masses", "method": {"name": "r²SCAN without spin–orbit coupling or phonons, as the bare bands' conductivity masses, averaged over each edge's carriers at 300 K", "program": "The DFT code and BoltzTraP2 26.3.1", "known_error": "We have no test on bands as narrow as its holes', whose masses depend strongly on the functional, and whose real carriers often hop as small polarons, while in our tests the electrons' masses of 12 semiconductors were 8% off HSE06's."}, "notes": ["A carrier's mass is the harmonic mean over directions.", "The distance to the next band is the least at one k-point, among the states within 0.1 eV of the edge.", "Coordinates of k are in the reciprocal axes of the conventional cell.", "The remaining notes are on the crystal's structure and ground state.", "The gap in r²SCAN is typically 20 to 30% too narrow, by our tests."], "caution": "The crystal's structure or ground state is in some doubt; see the notes after the results.", "values": {"electron_mass_mₑ": 0.56, "electron_masses_by_direction_mₑ": {"in the ab plane": 0.57, "along c": 0.53}, "electron_density_of_states_mass_mₑ": 0.55, "effective_density_of_conduction_states_at_300_K_per_cm3": 1e+19, "conduction_bottom_at": "Γ", "distance_to_the_next_conduction_band_eV": 3.71, "hole_mass_mₑ": 9.1, "hole_masses_by_direction_mₑ": {"in the ab plane": 8.1, "along c": 12}, "hole_density_of_states_mass_mₑ": 19, "effective_density_of_valence_states_at_300_K_per_cm3": 2e+21, "valence_top_at": "zone-boundary point k = (0.5, 0, 0.5)", "distance_to_the_next_valence_band_eV": 0.01}, "structure": {"cell": {"a": 4.906, "c": 7.413}, "sites": [["Ga", "2a", 0, 0, 0], ["P", "2c", 0, 0.5, 0.25], ["O", "8g", 0.1365, 0.2793, 0.1344]], "relaxed_in": "r²SCAN", "starting_structure": "a calculated one from the Alexandria database"}, "ground_state": {"method": "r²SCAN", "program": "dft", "energy_above_hull_meV_per_atom": 7, "magnetic_order": "none"}, "notes_on_the_results": {"notes": ["The remaining notes are on the crystal's structure and ground state.", "The crystal lies 7 meV per atom above another structure of this formula, a measured one (COD 1518035) in space group P3_121."]}, "run_times": {"this_property": ["r²SCAN single point with band energies, 5 runs (6 atoms, 5×5×5 k-mesh): from 4 s (bands at 75 k-points) to 8 s (bands at 320 k-points) on 4 vCPUs (AMD EPYC), summing to 30 s.", "BoltzTraP2, band interpolation and Boltzmann transport (6 atoms, 4 bands, 425 irreducible k-points): 12 s on 4 vCPUs (AMD EPYC).", "Together these used 2.8 vCPU-minutes."]}}